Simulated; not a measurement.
{"formula": "AgIn2F7", "space_group": "R-3m", "property": "large polarons", "method": {"name": "r²SCAN, by Fröhlich's model and Feynman's solution of it, from the band masses, the Born charges and the vibrations at Γ", "program": "dft", "known_error": "In our tests on six simple semiconductors and halides, the electrons' coupling lay within 20% of the value that follows from measurements in five (listed by Devreese, arXiv:cond-mat/0004497) and was half of it in CuCl (whose measured phonon we took from memory), and holes, edges of d or f bands and compounds of Pb, Bi or Po weren't tested."}, "notes": ["Spin–orbit coupling is left out. Where an edge is made of the levels of In, other than s levels, it can change that carrier's mass severalfold, and the other values change with the mass.", "Masses are in electron masses, at the polar phonons' energy from each band edge, and α is the Fröhlich coupling. The model leaves out short-range forces, which can trap a carrier whatever its α.", "Here k is in the reciprocal vectors of the cell that is given.", "The remaining notes are on the crystal's structure and ground state.", "r²SCAN puts Cu's and Ag's filled d levels too high, so such a compound's gap is typically 1 to 2 eV too narrow, and can close."], "caution": "Some of these results are doubtful; see the notes after them.", "structure": {"cell": {"a": 3.807, "c": 31.764}, "sites": [["Ag", "3a", 0, 0, 0], ["In", "6c", 0, 0, 0.435], ["F", "3b", 0, 0, 0.5], ["F", "6c", 0, 0, 0.0862], ["F", "6c", 0, 0, 0.2164], ["F", "6c", 0, 0, 0.3705]], "relaxed_in": "r²SCAN", "starting_structure": "a calculated one from the Alexandria database"}, "values": {"electron_frohlich_coupling": 3.07, "electron_polaron_binding_meV": 142, "electron_polaron_mass_m_e": 0.81, "hole_frohlich_coupling": null, "hole_polaron_binding_meV": null, "hole_polaron_mass_m_e": null, "mean_longitudinal_polar_phonon_meV": 44}, "ground_state": {"method": "r²SCAN", "program": "dft", "energy_above_hull_meV_per_atom": 52, "magnetic_order": "none"}, "notes_on_the_results": {"notes": ["ε∞ is 2.66 and ε₀ is 9.28, and 1/ε∞ − 1/ε₀, as a mean over directions, is 0.265. The longitudinal polar modes that screen most lie between 27 and 72 meV.", "Electrons, at Γ: the conductivity mass is 0.42, and α uses ⟨√m⟩² = 0.42. Summed over the polar modes, α is 3.07, and with a mean phonon of 44 meV the length √(ħ/2mω) is 14.2 Å. The polaron is bound by 142 meV, and its mass is 0.81.", "Holes, at the zone-boundary point k = (0, 0, 1.5): the conductivity mass is 22, and α uses ⟨√m⟩² = 18, over 2 bands. Summed over the polar modes, α is 19.40, and with a mean phonon of 44 meV the length √(ħ/2mω) is 2.2 Å. The polaron is bound by 1880 meV, and its mass is 250000. With the band's anisotropy, the coupling is taken to add to the polaron's mass as α = 27.95 would in a round band. The bands' mixing, which is left out, would make the polaron heavier. By direction and band, the masses run from about 2.2 to 530 or more, so one mass stands for them only roughly. The polaron's binding and mass are unsure, since so strongly coupled a carrier may well trap itself and hop, which a large polaron's model doesn't describe. None of these numbers for the holes counts as a value, since in r²SCAN another valley at the zone-boundary point k = (0.5, 0, 0.5), or a flat stretch of the band, lies within 0.05 eV of their edge, and the model leaves that out.", "With so narrow a calculated gap, ε∞ and a light band's mass can be far off, and the polarons' values with them."]}, "run_times": {"this_property": ["r²SCAN DFPT Γ-point phonons, permittivity and Born charges with their ground state (10 atoms, 169 k-points, further k-points of its own for the field's response): 59 s on 16 vCPUs (Intel Xeon).", "r²SCAN single point with band energies, 5 runs (10 atoms, 100 k-points): from 4 s (bands at 16 k-points) to 13 s (bands at 56 k-points) on 4 vCPUs (Intel Xeon), summing to 35 s.", "Together these used 18 vCPU-minutes."]}}